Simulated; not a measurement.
{"formula": "Ta11Ga4", "space_group": "P2/m", "property": "electric field gradients and quadrupole couplings", "method": {"name": "r²SCAN", "program": "dft", "known_error": "In our tests on 74 crystals, 83 quadrupole couplings of various elements lay typically 10% from the measured ones, and within 25% four times in five, though small ones can be far off."}, "notes": ["The gradients are for atoms at rest. Vzz is the tensor's principal value of largest size. A coupling is the size of eQVzz/h, for the isotope's tabulated quadrupole moment Q (Stone, IAEA, INDC(NDS)-0833, 2021). A site's number counts its element's sites in the structure's order.", "Spin–orbit coupling is left out, which can move the gradients at and beside Ta. In our tests it moved some heavy elements' by next to nothing, and Bi's in Bi₂Se₃ by over half."], "caution": "Some of these results are doubtful; see the notes after them.", "values": {"sites": {"Ta1": {"Vzz_1e21_V_per_m2": -4.59, "asymmetry": 0.74, "isotope": "181Ta", "quadrupole_coupling_size_MHz": 352, "highest_NQR_line_MHz": 71.1}, "Ta2": {"Vzz_1e21_V_per_m2": 11.7, "asymmetry": 0.99, "isotope": "181Ta", "quadrupole_coupling_size_MHz": 894, "highest_NQR_line_MHz": 172}, "Ta3": {"Vzz_1e21_V_per_m2": 31.8, "asymmetry": 0.13, "isotope": "181Ta", "quadrupole_coupling_size_MHz": 2434, "highest_NQR_line_MHz": 521}, "Ta4": {"Vzz_1e21_V_per_m2": -17.6, "asymmetry": 0.51, "isotope": "181Ta", "quadrupole_coupling_size_MHz": 1345, "highest_NQR_line_MHz": 280}, "Ta5": {"Vzz_1e21_V_per_m2": -6.62, "asymmetry": 0.63, "isotope": "181Ta", "quadrupole_coupling_size_MHz": 507, "highest_NQR_line_MHz": 104}, "Ta6": {"Vzz_1e21_V_per_m2": -12.8, "asymmetry": 0.73, "isotope": "181Ta", "quadrupole_coupling_size_MHz": 980, "highest_NQR_line_MHz": 198}, "Ta7": {"Vzz_1e21_V_per_m2": -13.5, "asymmetry": 0.05, "isotope": "181Ta", "quadrupole_coupling_size_MHz": 1037, "highest_NQR_line_MHz": 222}, "Ta8": {"Vzz_1e21_V_per_m2": 19.8, "asymmetry": 0.98, "isotope": "181Ta", "quadrupole_coupling_size_MHz": 1519, "highest_NQR_line_MHz": 292}, "Ta9": {"Vzz_1e21_V_per_m2": -15.4, "asymmetry": 1.0, "isotope": "181Ta", "quadrupole_coupling_size_MHz": 1177, "highest_NQR_line_MHz": 225}, "Ga1": {"Vzz_1e21_V_per_m2": -7.69, "asymmetry": 0.92, "Vzz_axis": "at 20° to its shortest bond (to Ta)", "isotope": "69Ga", "quadrupole_coupling_size_MHz": 31.8, "highest_NQR_line_MHz": 18.0}, "Ga2": {"Vzz_1e21_V_per_m2": 7.49, "asymmetry": 0.23, "Vzz_axis": "at 30° to its shortest bond (to Ga)", "isotope": "69Ga", "quadrupole_coupling_size_MHz": 31.0, "highest_NQR_line_MHz": 15.6}, "Ga3": {"Vzz_1e21_V_per_m2": -3.61, "asymmetry": 0.55, "Vzz_axis": "at 17° to its shortest bond (to Ta)", "isotope": "69Ga", "quadrupole_coupling_size_MHz": 14.9, "highest_NQR_line_MHz": 7.83}, "Ga4": {"Vzz_1e21_V_per_m2": 3.43, "asymmetry": 0.26, "Vzz_axis": "at 26° to its shortest bond (to Ga)", "isotope": "69Ga", "quadrupole_coupling_size_MHz": 14.2, "highest_NQR_line_MHz": 7.17}, "Ga5": {"Vzz_1e21_V_per_m2": 3.84, "asymmetry": 0.22, "Vzz_axis": "at 29° to its shortest bond (to Ga)", "isotope": "69Ga", "quadrupole_coupling_size_MHz": 15.9, "highest_NQR_line_MHz": 8.0}}}, "structure": {"cell": {"a": 9.908, "b": 5.171, "c": 10.026, "beta": 90.55}, "sites": [["Ta", "2m", 0.1291, 0, 0.463], ["Ta", "2m", 0.2576, 0, 0.9328], ["Ta", "2m", 0.3972, 0, 0.3968], ["Ta", "2m", 0.4639, 0, 0.1296], ["Ta", "2n", 0.0373, 0.5, 0.6268], ["Ta", "2n", 0.1014, 0.5, 0.897], ["Ta", "2n", 0.3695, 0.5, 0.9628], ["Ta", "4o", 0.181, 0.2503, 0.1852], ["Ta", "4o", 0.3184, 0.2465, 0.6781], ["Ga", "1a", 0, 0, 0], ["Ga", "1h", 0.5, 0.5, 0.5], ["Ga", "2m", 0.0674, 0, 0.7333], ["Ga", "2n", 0.2354, 0.5, 0.434], ["Ga", "2n", 0.4329, 0.5, 0.2371]], "relaxed_in": "r²SCAN", "starting_structure": "a guess, made by putting other elements into another crystal's structure, and relaxing or resizing it with learned potentials"}, "ground_state": {"method": "r²SCAN", "program": "dft", "energy_above_hull_meV_per_atom": 39, "magnetic_order": "none"}, "notes_on_the_results": {"notes": ["By Löwdin's projections, Ga1's p orbital along the axis of Vzz holds 0.96 electrons, and the two across it 0.84 each on average; Ga2's p orbital along the axis of Vzz holds 0.68 electrons, and the two across it 0.91 each on average; Ga5's p orbital along the axis of Vzz holds 0.79 electrons, and the two across it 0.91 each on average. These counts move charge from anions to cations, so they compare only between sites with like neighbours, and to about 0.03 electron. In our tests such counts followed large changes of a gradient, but not always those of about 10%.", "At Ta1, Ta2, Ta3, Ta4, Ta5, Ta6, Ta7, Ta8 and Ta9, a coarser mesh of k-points may change the gradient by up to a quarter, or by 0.04 × 10²¹ V/m² where it is small.", "Where the asymmetry is near 1, Vzz's sign and axis say little."]}, "run_times": {"this_property": ["r²SCAN single point with electric field gradients, 2 runs (30 atoms): 37 s (96 k-points) and 50 s (192 k-points) on 16 vCPUs (Intel Xeon).", "r²SCAN single point (30 atoms, 192 k-points): 95 s on 16 vCPUs (Intel Xeon).", "Together these used 49 vCPU-minutes."]}}